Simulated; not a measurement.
{"material": "Al₀.₇₅Ga₀.₂₅N/In₀.₁₂₅Al₀.₈₇₅N on AlN(10−10)", "family": "junctions of wurtzite nitrides and oxides", "design": {"substrate": "AlN", "face": "10-10", "first": "Al0.75Ga0.25N", "second": "In0.125Al0.875N"}, "junction": "Al₀.₇₅Ga₀.₂₅N/In₀.₁₂₅Al₀.₈₇₅N on AlN(10−10)", "substrate": "AlN", "face": "10-10", "method": "VASP. Each layer is strained to the substrate's lattice and relaxed in r²SCAN+rVV10. Its band edges are HSE06's, plus the shift that spin–orbit coupling gives the valence edge in r²SCAN. A superlattice of the two, relaxed in r²SCAN, lines them up. An alloy's conduction edge is the centre of its lowest unfolded valley.", "check_against_measurements": {"summary": "Against ten measured wurtzite junctions, all with GaN or ZnO as one side, changes in the barrier for holes were worse than predicting none. That comes from ScAlN on GaN, which missed a second-hand value (Jin et al., 2020, as quoted by Lonergan et al., 2026) by 0.79 eV. Our DFT code gives the same barrier within 0.01, and the cause is unchecked. Scandium was left out of these rules after that was seen. The other nine missed by 0.07 on average, where their measured barriers average only 0.11 and none is over 0.25, so they miss the bar too. Of four barriers for electrons, two came out at about half the measured value, and one at over twice it. Larger barriers are unchecked, and the gaps weren't scored.", "properties": {"barrier for electrons": {"bar": "missed, with only four measured junctions against the six needed, which were 0.18 eV off on barriers that average 0.33", "least_change_taken_as_resolved": "0.35 eV"}, "barrier for holes": {"bar": "missed, with an error in a change of 0.25 eV, or 0.09 without one junction with scandium, where predicting no change has 0.17 and the bar is half of that", "least_change_taken_as_resolved": "0.35 eV"}}, "failed": {"barrier for holes, counting one junction with scandium, which was then left out of the family": "an error in a change of 0.25 eV, against a bar of 0.09 and 0.17 for predicting no change"}}, "limits": "The atoms are at rest and the interfaces abrupt. Each layer is taken as coherent and uniform, whether or not it could be grown so. This method's gaps are mostly too small, by up to about 0.3 eV in cubic III–V compounds, 0.5 in cubic II–VI ones and 0.9 in ZnO, so it can close a narrow gap that is really open. An alloy's small cell can split its top valence bands without any strain, which lifts its valence edge. The small cell also mixes the valleys, so the conduction edge can lie 0.3 eV above the cell's lowest level, and is then uncertain by about 0.1.", "definition": "A barrier is the step in energy that a carrier meets in passing from the first layer into the second, as the mean of the superlattice's two interfaces. For electrons it is the second layer's conduction edge less the first's, and for holes the first layer's valence edge less the second's.", "barriers_eV": {"HSE06": {"electrons": -0.388, "holes": 0.013}, "HSE06 with spin–orbit coupling": {"electrons": -0.388, "holes": 0.006}}, "alignment_as_calculated": "of type II, with electrons in the second layer and holes in the first, whose edges lie 4.60 eV apart, though its smaller barrier is near enough to zero for the method's error to change the type", "first_layer": {"material": "Al0.75Ga0.25N", "cell": "one special quasirandom structure of 32 atoms", "unstrained_a_by_Vegards_law_A": 3.122, "mean_strain_in_plane_percent": -0.85, "strain_along_growth_axis_percent": 0.49, "mean_tensile_stress_in_plane_GPa": -3.9, "mean_bond_lengths_A": {"Al–N": 1.883, "Ga–N": 1.934}, "band_gap_eV": {"HSE06": 4.99, "HSE06 with spin–orbit coupling": 4.989}, "HSE06_valleys_above_conduction_edge_eV": {"Γ": [0.0], "U": [1.06, 1.11, 1.06], "K": [1.35], "M": [1.73, 1.92, 1.74]}, "r2SCAN_splitting_of_top_two_valence_bands_by_strain_and_the_cells_low_symmetry_eV": 0.144, "structure_before_relaxing": {"cell_A": [[9.94, 0.0, 0.0], [0.0, 6.204, 0.0], [0.0, -3.102, 5.435]], "symbols": ["Al", "N", "Al", "N", "Al", "N", "Ga", "N", "Al", "N", "Al", "N", "Al", "N", "Al", "N", "Al", "N", "Ga", "N", "Al", "N", "Al", "N", "Al", "N", "Ga", "N", "Ga", "N", "Al", "N"], "positions_A": [[1.242, -0.0, 1.812], [3.106, -0.0, 1.812], [3.728, 1.551, 0.906], [0.621, 1.551, 0.906], [1.242, -1.551, 4.529], [3.106, -1.551, 4.529], [3.728, -0.0, 3.623], [0.621, -0.0, 3.623], [1.242, 3.102, 1.812], [3.106, 3.102, 1.812], [3.728, 4.653, 0.906], [0.621, 4.653, 0.906], [1.242, 1.551, 4.529], [3.106, 1.551, 4.529], [3.728, 3.102, 3.623], [0.621, 3.102, 3.623], [6.212, -0.0, 1.812], [8.076, -0.0, 1.812], [8.698, 1.551, 0.906], [5.591, 1.551, 0.906], [6.212, -1.551, 4.529], [8.076, -1.551, 4.529], [8.698, -0.0, 3.623], [5.591, -0.0, 3.623], [6.212, 3.102, 1.812], [8.076, 3.102, 1.812], [8.698, 4.653, 0.906], [5.591, 4.653, 0.906], [6.212, 1.551, 4.529], [8.076, 1.551, 4.529], [8.698, 3.102, 3.623], [5.591, 3.102, 3.623]]}, "structure_after_relaxing": {"cell_A": [[9.94, 0.0, 0.0], [0.0, 6.204, 0.0], [0.0, -3.102, 5.434]], "symbols": ["Al", "N", "Al", "N", "Al", "N", "Ga", "N", "Al", "N", "Al", "N", "Al", "N", "Al", "N", "Al", "N", "Ga", "N", "Al", "N", "Al", "N", "Al", "N", "Ga", "N", "Ga", "N", "Al", "N"], "positions_A": [[1.236, 0.002, 1.816], [3.112, 0.004, 1.777], [3.708, 1.552, 0.901], [0.687, 1.554, 0.902], [1.224, -1.553, 4.527], [3.102, -1.585, 4.555], [3.703, -0.002, 3.62], [0.644, -0.003, 3.614], [1.247, 3.1, 1.819], [3.134, 3.099, 1.819], [3.695, 4.652, 0.904], [0.7, 4.65, 0.905], [1.22, 1.553, 4.525], [3.105, 1.585, 4.551], [3.699, 3.104, 3.621], [0.641, 3.105, 3.611], [6.182, 0.001, 1.808], [8.062, -0.001, 1.855], [8.683, 1.553, 0.904], [5.605, 1.551, 0.895], [6.193, -1.556, 4.53], [8.083, -1.554, 4.495], [8.689, -0.006, 3.619], [5.636, -0.033, 3.6], [6.167, 3.102, 1.816], [8.05, 3.101, 1.859], [8.698, 4.649, 0.914], [5.582, 4.654, 0.936], [6.199, 1.558, 4.533], [8.142, 1.553, 4.498], [8.692, 3.107, 3.617], [5.578, 3.137, 3.601]]}}, "second_layer": {"material": "In0.125Al0.875N", "cell": "one special quasirandom structure of 32 atoms", "unstrained_a_by_Vegards_law_A": 3.157, "mean_strain_in_plane_percent": -1.79, "strain_along_growth_axis_percent": 1.2, "mean_tensile_stress_in_plane_GPa": -7.7, "mean_bond_lengths_A": {"Al–N": 1.887, "In–N": 2.077}, "band_gap_eV": {"HSE06": 4.615, "HSE06 with spin–orbit coupling": 4.607}, "HSE06_valleys_above_conduction_edge_eV": {"Γ": [0.0], "U": [1.31, 1.42, 1.31], "K": [1.63], "M": [1.98, 2.3, 1.98]}, "r2SCAN_splitting_of_top_two_valence_bands_by_strain_and_the_cells_low_symmetry_eV": 0.019, "structure_before_relaxing": {"cell_A": [[9.94, 0.0, 0.0], [0.0, 6.204, 0.0], [0.0, -3.102, 5.528]], "symbols": ["In", "N", "Al", "N", "Al", "N", "In", "N", "Al", "N", "Al", "N", "Al", "N", "Al", "N", "Al", "N", "Al", "N", "Al", "N", "Al", "N", "Al", "N", "Al", "N", "Al", "N", "Al", "N"], "positions_A": [[1.242, -0.0, 1.843], [3.106, -0.0, 1.843], [3.728, 1.551, 0.921], [0.621, 1.551, 0.921], [1.242, -1.551, 4.606], [3.106, -1.551, 4.606], [3.728, -0.0, 3.685], [0.621, -0.0, 3.685], [1.242, 3.102, 1.843], [3.106, 3.102, 1.843], [3.728, 4.653, 0.921], [0.621, 4.653, 0.921], [1.242, 1.551, 4.606], [3.106, 1.551, 4.606], [3.728, 3.102, 3.685], [0.621, 3.102, 3.685], [6.212, -0.0, 1.843], [8.076, -0.0, 1.843], [8.698, 1.551, 0.921], [5.591, 1.551, 0.921], [6.212, -1.551, 4.606], [8.076, -1.551, 4.606], [8.698, -0.0, 3.685], [5.591, -0.0, 3.685], [6.212, 3.102, 1.843], [8.076, 3.102, 1.843], [8.698, 4.653, 0.921], [5.591, 4.653, 0.921], [6.212, 1.551, 4.606], [8.076, 1.551, 4.606], [8.698, 3.102, 3.685], [5.591, 3.102, 3.685]]}, "structure_after_relaxing": {"cell_A": [[9.94, 0.0, 0.0], [0.0, 6.204, 0.0], [0.0, -3.102, 5.534]], "symbols": ["In", "N", "Al", "N", "Al", "N", "In", "N", "Al", "N", "Al", "N", "Al", "N", "Al", "N", "Al", "N", "Al", "N", "Al", "N", "Al", "N", "Al", "N", "Al", "N", "Al", "N", "Al", "N"], "positions_A": [[1.189, -0.0, 1.853], [3.286, -0.0, 1.716], [3.752, 1.565, 0.901], [0.55, 1.685, 0.845], [1.162, -1.562, 4.637], [3.042, -1.672, 4.714], [3.759, -0.0, 3.719], [0.564, 0.0, 3.831], [1.211, 3.102, 1.834], [3.135, 3.102, 1.859], [3.752, 4.639, 0.901], [0.55, 4.519, 0.845], [1.162, 1.562, 4.637], [3.042, 1.673, 4.714], [3.677, 3.102, 3.705], [0.629, 3.102, 3.655], [6.237, 0.0, 1.814], [8.132, -0.0, 1.841], [8.637, 1.576, 0.911], [5.648, 1.563, 0.887], [6.246, -1.576, 4.612], [8.109, -1.579, 4.624], [8.616, 0.0, 3.705], [5.865, 0.0, 3.668], [6.184, 3.102, 1.854], [8.058, 3.102, 1.874], [8.637, 4.628, 0.911], [5.648, 4.641, 0.887], [6.246, 1.576, 4.612], [8.109, 1.579, 4.624], [8.68, 3.102, 3.672], [5.586, 3.102, 3.678]]}}, "superlattice_before_relaxing": {"cell_A": [[9.94, 0.0, 0.0], [0.0, 6.204, 0.0], [0.0, 0.0, 21.936]], "symbols": ["Al", "N", "Al", "N", "Al", "N", "Ga", "N", "Al", "N", "Al", "N", "Al", "N", "Al", "N", "Al", "N", "Ga", "N", "Al", "N", "Al", "N", "Al", "N", "Ga", "N", "Ga", "N", "Al", "N", "Al", "N", "Al", "N", "Al", "N", "Ga", "N", "Al", "N", "Al", "N", "Al", "N", "Al", "N", "Al", "N", "Ga", "N", "Al", "N", "Al", "N", "Al", "N", "Ga", "N", "Ga", "N", "Al", "N", "In", "N", "Al", "N", "Al", "N", "In", "N", "Al", "N", "Al", "N", "Al", "N", "Al", "N", "Al", "N", "Al", "N", "Al", "N", "Al", "N", "Al", "N", "Al", "N", "Al", "N", "Al", "N", "In", "N", "Al", "N", "Al", "N", "In", "N", "Al", "N", "Al", "N", "Al", "N", "Al", "N", "Al", "N", "Al", "N", "Al", "N", "Al", "N", "Al", "N", "Al", "N", "Al", "N", "Al", "N"], "positions_A": [[1.236, 0.002, 1.816], [3.112, 0.004, 1.777], [3.708, 1.552, 0.901], [0.687, 1.554, 0.902], [1.224, 4.651, 4.527], [3.102, 4.619, 4.555], [3.703, 6.202, 3.62], [0.644, 6.201, 3.614], [1.247, 3.1, 1.819], [3.134, 3.099, 1.819], [3.695, 4.652, 0.904], [0.7, 4.65, 0.905], [1.22, 1.553, 4.525], [3.105, 1.585, 4.551], [3.699, 3.104, 3.621], [0.641, 3.105, 3.611], [6.182, 0.001, 1.808], [8.062, 6.203, 1.855], [8.683, 1.553, 0.904], [5.605, 1.551, 0.895], [6.193, 4.648, 4.53], [8.083, 4.65, 4.495], [8.689, 6.198, 3.619], [5.636, 6.171, 3.6], [6.167, 3.102, 1.816], [8.05, 3.101, 1.859], [8.698, 4.649, 0.914], [5.582, 4.654, 0.936], [6.199, 1.558, 4.533], [8.142, 1.553, 4.498], [8.692, 3.107, 3.617], [5.578, 3.137, 3.601], [1.236, 3.104, 7.25], [3.112, 3.106, 7.212], [3.708, 4.654, 6.336], [0.687, 4.656, 6.336], [1.224, 1.549, 9.961], [3.102, 1.517, 9.989], [3.703, 3.1, 9.054], [0.644, 3.099, 9.048], [1.247, 6.202, 7.253], [3.134, 6.201, 7.253], [3.695, 1.55, 6.338], [0.7, 1.548, 6.339], [1.22, 4.655, 9.959], [3.105, 4.687, 9.985], [3.699, 0.002, 9.055], [0.641, 0.003, 9.045], [6.182, 3.103, 7.242], [8.062, 3.101, 7.289], [8.683, 4.655, 6.338], [5.605, 4.653, 6.329], [6.193, 1.546, 9.965], [8.083, 1.548, 9.929], [8.689, 3.096, 9.053], [5.636, 3.069, 9.034], [6.167, 6.204, 7.25], [8.05, 6.203, 7.293], [8.698, 1.547, 6.348], [5.582, 1.552, 6.37], [6.199, 4.66, 9.967], [8.142, 4.655, 9.932], [8.692, 0.005, 9.051], [5.578, 0.035, 9.035], [1.189, 6.204, 12.721], [3.286, -0.0, 12.584], [3.752, 1.565, 11.77], [0.55, 1.685, 11.713], [1.162, 4.642, 15.505], [3.042, 4.532, 15.582], [3.759, -0.0, 14.587], [0.564, -0.0, 14.7], [1.211, 3.102, 12.702], [3.135, 3.102, 12.727], [3.752, 4.639, 11.77], [0.55, 4.519, 11.713], [1.162, 1.562, 15.505], [3.042, 1.673, 15.582], [3.677, 3.102, 14.573], [0.629, 3.102, 14.523], [6.237, -0.0, 12.682], [8.132, -0.0, 12.709], [8.637, 1.576, 11.779], [5.648, 1.563, 11.755], [6.246, 4.628, 15.48], [8.109, 4.625, 15.493], [8.616, -0.0, 14.574], [5.865, 0.0, 14.536], [6.184, 3.102, 12.723], [8.058, 3.102, 12.742], [8.637, 4.628, 11.779], [5.648, 4.641, 11.755], [6.246, 1.576, 15.48], [8.109, 1.579, 15.493], [8.68, 3.102, 14.54], [5.586, 3.102, 14.546], [1.189, 3.102, 18.255], [3.286, 3.102, 18.118], [3.752, 4.667, 17.303], [0.55, 4.787, 17.247], [1.162, 1.54, 21.039], [3.042, 1.43, 21.116], [3.759, 3.102, 20.121], [0.564, 3.102, 20.233], [1.211, 6.204, 18.236], [3.135, -0.0, 18.261], [3.752, 1.537, 17.303], [0.55, 1.417, 17.247], [1.162, 4.664, 21.039], [3.042, 4.775, 21.116], [3.677, -0.0, 20.107], [0.629, 0.0, 20.057], [6.237, 3.102, 18.216], [8.132, 3.102, 18.243], [8.637, 4.678, 17.313], [5.648, 4.665, 17.289], [6.246, 1.526, 21.014], [8.109, 1.523, 21.027], [8.616, 3.102, 20.108], [5.865, 3.102, 20.07], [6.184, -0.0, 18.256], [8.058, 6.204, 18.276], [8.637, 1.526, 17.313], [5.648, 1.539, 17.289], [6.246, 4.678, 21.014], [8.109, 4.681, 21.027], [8.68, -0.0, 20.074], [5.586, 0.0, 20.08]]}, "superlattice_after_relaxing": {"cell_A": [[9.94, 0.0, 0.0], [0.0, 6.204, 0.0], [0.0, 0.0, 21.936]], "symbols": ["Al", "N", "Al", "N", "Al", "N", "Ga", "N", "Al", "N", "Al", "N", "Al", "N", "Al", "N", "Al", "N", "Ga", "N", "Al", "N", "Al", "N", "Al", "N", "Ga", "N", "Ga", "N", "Al", "N", "Al", "N", "Al", "N", "Al", "N", "Ga", "N", "Al", "N", "Al", "N", "Al", "N", "Al", "N", "Al", "N", "Ga", "N", "Al", "N", "Al", "N", "Al", "N", "Ga", "N", "Ga", "N", "Al", "N", "In", "N", "Al", "N", "Al", "N", "In", "N", "Al", "N", "Al", "N", "Al", "N", "Al", "N", "Al", "N", "Al", "N", "Al", "N", "Al", "N", "Al", "N", "Al", "N", "Al", "N", "Al", "N", "In", "N", "Al", "N", "Al", "N", "In", "N", "Al", "N", "Al", "N", "Al", "N", "Al", "N", "Al", "N", "Al", "N", "Al", "N", "Al", "N", "Al", "N", "Al", "N", "Al", "N", "Al", "N"], "positions_A": [[1.23, -0.001, 1.849], [3.109, -0.0, 1.818], [3.695, 1.53, 0.92], [0.673, 1.536, 0.939], [1.215, 4.65, 4.53], [3.095, 4.615, 4.561], [3.702, 6.201, 3.644], [0.632, 6.201, 3.632], [1.235, 3.103, 1.819], [3.13, 3.103, 1.809], [3.695, 4.675, 0.917], [0.672, 4.668, 0.938], [1.213, 1.553, 4.526], [3.101, 1.589, 4.556], [3.69, 3.106, 3.619], [0.633, 3.105, 3.612], [6.169, -0.004, 1.784], [8.043, 6.204, 1.854], [8.674, 1.546, 0.896], [5.594, 1.548, 0.858], [6.188, 4.646, 4.524], [8.075, 4.648, 4.498], [8.678, 6.197, 3.619], [5.633, 6.168, 3.586], [6.155, 3.107, 1.782], [8.037, 3.102, 1.843], [8.674, 4.658, 0.894], [5.593, 4.657, 0.85], [6.192, 1.56, 4.522], [8.134, 1.555, 4.499], [8.682, 3.108, 3.609], [5.571, 3.141, 3.579], [1.232, 3.104, 7.225], [3.111, 3.105, 7.202], [3.706, 4.655, 6.338], [0.68, 4.66, 6.332], [1.209, 1.577, 9.934], [3.097, 1.533, 9.989], [3.702, 3.1, 9.038], [0.636, 3.1, 8.996], [1.241, 6.202, 7.253], [3.131, 6.201, 7.26], [3.694, 1.549, 6.34], [0.691, 1.544, 6.334], [1.207, 4.628, 9.934], [3.103, 4.67, 9.987], [3.69, 0.002, 9.07], [0.643, 0.003, 9.049], [6.178, 3.103, 7.245], [8.053, 3.102, 7.301], [8.675, 4.656, 6.348], [5.601, 4.654, 6.329], [6.207, 1.549, 9.977], [8.088, 1.551, 9.981], [8.685, 3.096, 9.069], [5.638, 3.069, 9.042], [6.163, 6.203, 7.261], [8.046, 6.203, 7.317], [8.687, 1.547, 6.355], [5.58, 1.55, 6.369], [6.212, 4.655, 9.982], [8.149, 4.651, 9.986], [8.69, 0.005, 9.085], [5.575, 0.035, 9.056], [1.175, 6.211, 12.688], [3.269, 0.003, 12.524], [3.762, 1.586, 11.747], [0.561, 1.706, 11.675], [1.177, 4.64, 15.504], [3.056, 4.538, 15.571], [3.751, -0.0, 14.54], [0.582, 0.0, 14.689], [1.224, 3.1, 12.7], [3.14, 3.098, 12.732], [3.752, 4.618, 11.754], [0.575, 4.503, 11.683], [1.177, 1.563, 15.506], [3.055, 1.665, 15.573], [3.689, 3.1, 14.574], [0.638, 3.101, 14.522], [6.254, 0.004, 12.705], [8.155, -0.0, 12.714], [8.644, 1.585, 11.786], [5.657, 1.564, 11.793], [6.25, 4.63, 15.486], [8.117, 4.627, 15.491], [8.632, 0.0, 14.578], [5.862, 0.002, 14.549], [6.197, 3.096, 12.756], [8.073, 3.101, 12.759], [8.66, 4.618, 11.797], [5.637, 4.64, 11.844], [6.251, 1.574, 15.49], [8.117, 1.577, 15.493], [8.691, 3.101, 14.55], [5.597, 3.099, 14.566], [1.185, 3.102, 18.299], [3.281, 3.102, 18.125], [3.754, 4.664, 17.3], [0.563, 4.778, 17.252], [1.18, 1.511, 21.07], [3.049, 1.413, 21.109], [3.757, 3.102, 20.137], [0.568, 3.102, 20.307], [1.219, 6.204, 18.234], [3.139, -0.0, 18.251], [3.754, 1.539, 17.3], [0.563, 1.426, 17.253], [1.179, 4.693, 21.069], [3.047, 4.791, 21.108], [3.686, 0.0, 20.09], [0.629, 0.0, 20.055], [6.242, 3.102, 18.215], [8.144, 3.102, 18.238], [8.648, 4.676, 17.306], [5.652, 4.662, 17.29], [6.23, 1.52, 21.0], [8.099, 1.517, 20.974], [8.62, 3.101, 20.1], [5.86, 3.102, 20.063], [6.19, -0.0, 18.244], [8.065, 6.204, 18.254], [8.648, 1.528, 17.307], [5.651, 1.542, 17.292], [6.231, 4.684, 20.995], [8.099, 4.687, 20.972], [8.684, 0.0, 20.041], [5.589, 0.0, 20.056]]}, "run_times": ["r²SCAN+rVV10 relaxation of a strained layer in VASP, 2 runs (32 atoms): 772 to 874 s each on 16 vCPUs (AMD EPYC).", "r²SCAN and HSE06 levels of a strained layer in VASP, 2 runs (32 atoms): 691 to 1,165 s each on 16 vCPUs (AMD EPYC, Intel Xeon).", "r²SCAN levels of a strained layer, without and with spin–orbit coupling, in VASP, 2 runs (32 atoms): 490 to 662 s each on 16 vCPUs (AMD EPYC).", "r²SCAN relaxation of the superlattice in VASP (128 atoms): 495 s on 60 vCPUs (Intel Xeon)."]}